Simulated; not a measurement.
{"material": "amorphous Sb₄₆Te₅₄", "family": "infrared chalcogenide glasses", "design": {"base": "Te", "second": "Sb", "second_percent": 46, "third": null, "third_percent": 0, "fourth": null, "fourth_percent": 0}, "nominal_atomic_percent": {"Sb": 46.0, "Te": 54.0}, "method": "One cell of this glass, which learned potentials quenched from the melt and DFT then relaxed. One cell's values scatter about the glass's. The melts were cooled under a load, which was chosen to bring six trial glasses near their measured densities. So fast a quench leaves more disorder than a real glass has, and the composition may really crystallise or unmix. The cells were relaxed in r²SCAN+rVV10 at one k-point, without spin, first by VASP and then more tightly by our DFT code, which moved this cell's atoms by up to 0.92 Å. The density, the neighbours, the spectrum and HSE06's levels are our DFT code's, of the cells as it left them. The moduli, the formation energy and any dielectric constant are VASP's, of the cells as VASP had left them. A cell counts as relaxed if no force is over 0.15 eV/Å. A learned potential proposes how the ions follow a strain or a field, and directions in which it slides are pinned. That can leave one cell's modulus a fifth too high. The moduli are Voigt's averages, an upper bound. Neighbours are counted within 0.4 Å of the sum of their covalent radii but not across four-membered rings, and their means are over the atoms. The mean bond length averages each kind of bond's median. The formation energy is from the elements' crystals and molecules, whose runs had their own cutoff and k-meshes, with no correction. The electrons' responses are plain r²SCAN's. The spectrum is our DFT code's, of independent electrons on a 2×2×2 mesh, with the empty bands raised by HSE06's shift. Tauc's line is fitted where α is 100,000 to 400,000 per cm. The index is at 1550 nm, from that spectrum alone. The index leaves out the defects' absorption, below the Tauc gap or under 0.25 eV in r²SCAN. A nearly gapless cell's index can be a fifth from the others'. In plain r²SCAN this cell's gap is 0.60 eV at Γ, but 0.36 eV on the spectrum's mesh, so a gap at Γ overstates its band gap.", "check_against_measurements": {"summary": "Against measurements on chalcogenide films and glasses, this method's mean error, and its root-mean-square error in a change, were: density 3% low and 4% (32 cases, and 1 with no value); Young's modulus 14% low and 20% (32 cases); index 7% high and 11% (18 cases); dielectric constant κ 4% high and 24% (8 cases, and 2 with no value); Tauc gap 22% low and 29% (27 cases). Over amorphous materials of all sorts, they were 1% high and 2% for 50 bond lengths, and 1% high and 13% for 53 coordination numbers. Between like materials the Tauc gap did no better than predicting no change. There were too few cases to judge dielectric constant κ. No formation energy or thermal conductivity was compared. The check didn't have our DFT code's relaxation, spectra and levels, so the errors with those are untested.", "properties": {"density": {"bar": "met", "least_change_taken_as_resolved": "10%"}, "Young's modulus": {"bar": "missed, with an error in a change of 20%, against a bar of 13% and 44% for predicting no change", "least_change_taken_as_resolved": "22%"}, "refractive index": {"bar": "missed, with an error in a change of 11%, against a bar of 3.5% and 22% for predicting no change", "least_change_taken_as_resolved": "13%"}, "mean bond length": {"bar": "missed, with an error in a change of 2.7% among films, against a bar of 2% and 22% for predicting no change", "least_change_taken_as_resolved": "4%"}, "mean coordination number": {"bar": "missed, with an error in a change of 13% (15% among films), against a bar of 10% and 69% for predicting no change", "least_change_taken_as_resolved": "17%"}}, "failed": {"Tauc gap, between like materials": "an error in a change of 29%, against a bar of 9% and 24% for predicting no change"}}, "atoms_in_the_cell": {"Sb": 46, "Te": 54}, "density_g_per_cm3": 5.843, "youngs_modulus_gpa": null, "mean_coordination": 2.62, "mean_bond_length_angstrom": 2.88, "formation_energy_ev_per_atom": 0.026, "refractive_index": 5.148, "tauc_gap_ev": 0.531, "bulk_modulus_gpa": null, "shear_modulus_gpa": null, "hse06_gap_between_levels_at_gamma_ev": 0.819, "failures": [], "structure_from_the_learned_potential": {"cubic_cell_side_angstrom": 15.017, "positions_angstrom": {"Sb": [[9.858, 9.864, 1.203], [6.606, 2.31, 4.566], [9.843, 5.295, 12.165], [4.724, 9.352, 5.815], [5.814, 12.056, 10.53], [11.926, 1.746, 11.913], [4.535, 13.035, 1.137], [5.552, 7.868, 11.984], [1.436, 11.429, 0.6], [14.804, 13.711, 1.352], [2.265, 1.248, 10.953], [13.393, 14.711, 13.979], [7.159, 3.724, 13.962], [4.948, 3.238, 8.246], [13.925, 0.153, 7.845], [9.714, 13.389, 7.758], [6.443, 10.947, 0.394], [12.724, 4.078, 8.331], [11.718, 12.612, 12.904], [0.149, 12.389, 10.328], [6.678, 8.502, 3.773], [5.863, 14.434, 8.833], [3.068, 4.648, 14.486], [1.324, 14.418, 4.569], [9.672, 13.777, 1.535], [3.309, 6.915, 5.306], [1.332, 1.428, 6.767], [4.1, 11.308, 3.748], [0.54, 3.106, 2.629], [14.512, 6.736, 4.137], [2.118, 0.175, 0.416], [12.417, 3.263, 4.451], [14.68, 4.827, 12.24], [11.276, 1.007, 0.548], [14.095, 9.614, 0.207], [1.949, 7.571, 2.74], [4.371, 12.994, 12.997], [8.623, 8.857, 9.469], [8.564, 12.243, 11.424], [7.535, 5.775, 6.565], [1.698, 10.333, 6.944], [9.735, 14.738, 4.251], [11.262, 7.829, 11.652], [1.5, 8.613, 12.044], [10.727, 9.539, 5.26], [6.837, 14.382, 4.403]], "Te": [[0.041, 3.911, 5.727], [2.396, 10.628, 9.716], [8.776, 6.955, 14.768], [1.113, 7.578, 7.04], [7.211, 12.528, 6.822], [13.351, 5.042, 2.107], [5.105, 0.605, 11.543], [13.602, 10.588, 12.101], [10.42, 3.459, 9.985], [9.571, 2.39, 3.357], [1.447, 13.362, 12.743], [10.556, 10.979, 9.054], [4.801, 2.43, 14.965], [13.528, 9.208, 3.122], [3.005, 1.086, 2.988], [0.552, 7.207, 14.475], [13.891, 10.98, 7.557], [5.025, 6.083, 7.994], [12.373, 4.134, 13.685], [13.5, 0.862, 3.307], [3.097, 6.503, 11.139], [11.847, 11.843, 1.774], [7.578, 13.323, 13.829], [10.883, 5.474, 6.37], [9.382, 1.193, 13.424], [5.699, 6.211, 14.534], [8.402, 9.483, 12.428], [1.338, 10.703, 3.451], [10.143, 7.783, 3.116], [2.3, 14.376, 8.841], [5.8, 9.51, 9.27], [7.886, 2.794, 6.998], [7.863, 11.379, 2.855], [0.634, 2.514, 14.721], [11.623, 7.774, 14.524], [13.444, 13.111, 5.83], [3.601, 13.252, 5.871], [3.935, 2.831, 5.601], [13.684, 6.748, 10.423], [7.504, 5.937, 10.48], [6.376, 3.381, 11.078], [4.679, 8.848, 1.721], [12.227, 7.84, 6.938], [6.571, 0.02, 1.514], [6.306, 5.644, 4.023], [9.164, 4.554, 1.102], [8.247, 8.904, 6.459], [8.526, 14.978, 9.796], [3.725, 9.918, 13.367], [11.7, 1.696, 7.028], [12.106, 13.988, 10.451], [14.335, 2.41, 10.363], [2.261, 3.542, 9.228], [2.974, 4.896, 2.282]]}}, "structure_relaxed_by_dft": {"cubic_cell_side_angstrom": 15.255, "positions_angstrom": {"Sb": [[10.01, 10.162, 1.395], [6.429, 2.53, 4.42], [10.13, 5.096, 12.37], [4.83, 9.622, 5.948], [5.535, 12.302, 10.401], [12.028, 1.62, 12.223], [4.613, 13.338, 1.01], [5.77, 7.977, 12.065], [1.335, 11.499, 0.781], [15.028, 13.85, 1.36], [2.326, 1.394, 11.142], [13.987, 14.578, 14.01], [7.24, 3.786, 14.402], [5.16, 3.432, 8.418], [13.989, 15.064, 7.869], [9.82, 13.483, 7.771], [6.399, 11.057, 0.47], [12.751, 3.833, 8.48], [12.001, 12.603, 13.17], [15.178, 12.586, 10.364], [6.889, 8.779, 3.994], [5.93, 14.376, 8.364], [3.338, 5.061, 14.842], [1.357, 14.61, 4.828], [10.004, 14.017, 1.445], [3.717, 6.948, 5.766], [1.104, 1.26, 7.048], [4.261, 11.558, 3.863], [0.557, 3.134, 2.787], [14.761, 6.733, 4.42], [2.049, 0.21, 0.552], [12.605, 3.288, 4.623], [14.877, 4.621, 12.029], [11.587, 1.163, 0.859], [14.253, 9.75, 0.756], [1.977, 7.479, 2.998], [4.541, 13.482, 13.247], [8.702, 8.989, 9.656], [8.277, 12.505, 11.289], [8.004, 5.914, 6.686], [1.679, 10.422, 7.202], [9.635, 15.095, 4.122], [11.371, 7.409, 11.157], [1.824, 8.962, 13.024], [10.959, 9.682, 5.308], [6.74, 14.887, 4.119]], "Te": [[14.965, 4.046, 6.174], [2.061, 10.726, 10.033], [9.428, 7.31, 14.647], [1.314, 7.627, 7.201], [7.39, 12.656, 6.62], [13.552, 5.048, 2.35], [5.05, 0.701, 11.618], [13.666, 10.664, 12.059], [10.429, 3.107, 10.282], [9.926, 2.367, 2.854], [1.093, 13.583, 12.821], [10.574, 11.133, 9.198], [4.763, 2.642, 0.065], [13.867, 9.377, 3.508], [2.958, 1.027, 3.132], [0.813, 7.511, 0.319], [14.082, 10.938, 7.557], [5.244, 6.293, 8.179], [12.724, 4.326, 13.765], [13.882, 0.959, 3.495], [2.809, 6.74, 11.794], [12.036, 12.079, 2.129], [7.351, 13.682, 13.658], [11.008, 5.541, 6.252], [9.712, 1.231, 13.939], [5.955, 6.387, 14.742], [8.223, 9.696, 12.471], [1.527, 11.078, 3.57], [10.322, 7.976, 3.134], [2.215, 14.707, 9.073], [5.88, 9.696, 9.298], [8.166, 2.889, 6.573], [8.014, 11.693, 2.79], [0.56, 2.59, 0.008], [11.935, 8.393, 13.766], [13.607, 13.054, 5.846], [3.623, 13.376, 6.101], [4.015, 2.855, 5.871], [13.895, 6.618, 10.244], [7.661, 5.877, 10.716], [6.439, 3.463, 11.544], [4.869, 9.078, 1.848], [12.348, 7.883, 6.968], [6.646, 0.047, 1.294], [6.638, 5.939, 4.204], [9.597, 5.081, 0.99], [8.487, 9.059, 6.549], [8.448, 15.087, 9.684], [4.327, 10.28, 13.355], [11.805, 1.453, 7.095], [12.0, 14.229, 10.83], [14.454, 2.291, 10.317], [2.578, 3.708, 9.519], [3.208, 5.015, 2.449]]}}, "structure_as_vasp_had_left_it": {"cubic_cell_side_angstrom": 15.24, "positions_angstrom": {"Sb": [[10.004, 10.139, 1.352], [6.375, 2.518, 4.447], [9.978, 5.331, 12.316], [4.779, 9.564, 5.927], [5.676, 12.198, 10.473], [11.902, 1.722, 12.261], [4.63, 13.207, 1.05], [5.778, 7.985, 11.974], [1.49, 11.509, 0.741], [15.06, 13.809, 1.312], [2.3, 1.324, 11.152], [14.01, 14.583, 13.95], [7.467, 3.821, 14.207], [5.024, 3.283, 8.446], [14.007, 15.226, 7.932], [9.832, 13.565, 7.802], [6.475, 10.98, 0.544], [12.769, 4.016, 8.521], [11.987, 12.637, 13.162], [15.073, 12.54, 10.278], [6.9, 8.754, 4.026], [5.942, 14.405, 8.541], [3.434, 4.828, 14.642], [1.385, 14.59, 4.782], [9.934, 13.947, 1.516], [3.545, 6.972, 5.528], [1.2, 1.323, 6.988], [4.205, 11.518, 3.87], [0.657, 3.115, 2.716], [14.832, 6.7, 4.286], [2.123, 0.134, 0.462], [12.669, 3.344, 4.641], [14.696, 4.727, 12.263], [11.534, 1.142, 0.879], [14.428, 9.707, 0.407], [2.093, 7.406, 2.965], [4.542, 13.287, 13.261], [8.877, 8.938, 9.695], [8.431, 12.466, 11.349], [7.735, 5.883, 6.703], [1.61, 10.421, 7.066], [9.631, 15.031, 4.205], [11.4, 7.848, 11.683], [1.837, 9.033, 12.735], [10.951, 9.655, 5.287], [6.723, 14.838, 4.219]], "Te": [[15.038, 4.094, 6.15], [2.069, 10.809, 9.863], [9.113, 7.165, 14.856], [1.255, 7.642, 7.188], [7.394, 12.727, 6.691], [13.622, 5.02, 2.24], [5.055, 0.66, 11.566], [13.614, 10.643, 12.045], [10.416, 3.299, 10.273], [9.969, 2.335, 2.94], [1.086, 13.529, 12.712], [10.617, 11.184, 9.192], [5.128, 2.57, 0.08], [13.824, 9.185, 3.116], [2.998, 1.008, 3.043], [0.822, 7.472, 14.957], [13.998, 11.021, 7.452], [5.197, 6.112, 8.227], [12.431, 4.301, 13.893], [13.878, 0.995, 3.447], [3.013, 6.857, 11.494], [12.049, 12.015, 2.082], [7.345, 13.601, 13.698], [11.026, 5.546, 6.506], [9.49, 1.327, 14.044], [5.893, 6.418, 14.554], [8.43, 9.666, 12.495], [1.456, 10.99, 3.525], [10.28, 7.948, 3.122], [2.182, 14.693, 9.008], [6.086, 9.694, 9.202], [8.005, 2.913, 6.687], [8.031, 11.634, 2.927], [0.72, 2.584, 15.159], [11.807, 8.031, 14.592], [13.584, 13.248, 5.86], [3.635, 13.385, 6.069], [3.886, 2.965, 5.726], [13.696, 6.695, 10.446], [7.558, 5.886, 10.627], [6.384, 3.317, 11.314], [4.897, 9.006, 1.858], [12.438, 7.907, 6.931], [6.681, 15.171, 1.36], [6.439, 5.927, 4.189], [9.151, 4.879, 1.237], [8.5, 9.1, 6.56], [8.474, 15.117, 9.777], [4.404, 10.274, 13.434], [11.819, 1.628, 7.131], [12.012, 14.273, 10.808], [14.374, 2.366, 10.608], [2.437, 3.668, 9.539], [3.302, 4.958, 2.26]]}}, "notes_on_the_results": {"why_null": "Values of youngs_modulus_gpa, bulk_modulus_gpa and shear_modulus_gpa that aren't known to be sound are left out."}, "run_times": ["melt and quench on a learned NEP in LAMMPS, and an anneal on PET-MAD-S 1.6, 6 runs (100 atoms): 1,187 to 1,518 s each on 4 vCPUs (AMD EPYC).", "r²SCAN+rVV10 relaxation in our DFT code, 6 runs (100 atoms): 64 to 255 s each on 8 vCPUs (AMD EPYC).", "r²SCAN optical spectrum and HSE06 levels in our DFT code, 6 runs (100 atoms): 132 to 226 s each on 16 vCPUs (AMD EPYC)."]}